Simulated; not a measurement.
{"formula": "ZrRhCu", "space_group": "Imm2", "property": "relaxed structure and formation energy", "method": {"name": "r²SCAN", "program": "dft", "known_error": "On alloys and other crystals with few anions or none in our tests, it missed measured formation enthalpies by 0.05 eV per atom and volumes by 1.5% on average. Its competing phases and elements may have used any of our builds. Put on one zero, their energies agreed within 0.13 meV per atom in nine of ten, but about one magnetic run in fifty ended in another state."}, "notes": ["A learned potential took the relaxation's first steps, and DFT finished it. No distortion of lower symmetry was looked for, except any that an order of spins or orbitals brings, so the crystal may be unstable against one.", "The hull is built from a list of measured and predicted phases of these elements, in the same method. Most of those were relaxed by a learned potential and then loosely by DFT, which in a few left the potential's cell as it was.", "In our tests the cohesive energies of 22 transition metals missed by 0.4 eV per atom on average, and a compound carries its elements' errors in proportion.", "The states at the Fermi level are averaged over about 0.1 eV.", "The formation energy is relative to ω-Zr (lower in r²SCAN than its usual form), fcc Rh and fcc Cu."], "structure": {"cell": {"a": 3.208, "b": 3.522, "c": 8.387}, "sites": [["Zr", "2a", 0, 0, 0], ["Rh", "2a", 0, 0, 0.337], ["Cu", "2a", 0, 0, 0.6729]], "relaxed_in": "r²SCAN", "before_relaxation": {"source": "a calculated one from the Alexandria database", "space_group": "Imm2", "cell": {"a": 3.233, "b": 3.566, "c": 8.457}, "sites": [["Zr", "2a", 0, 0, 0], ["Rh", "2a", 0, 0, 0.3378], ["Cu", "2a", 0, 0, 0.6727]]}}, "values": {"formation_energy_eV_per_atom": -0.52, "energy_above_hull_meV_per_atom": 67, "cohesive_energy_eV_per_atom": 5.53, "band_gap_eV": 0.0, "states_at_fermi_level_per_eV_per_atom": 0.39, "unenhanced_sommerfeld_coefficient_mJ_per_K2_per_mol_of_atoms": 0.92, "density_g_per_cm3": 9.03, "volume_Å3_per_atom": 15.79, "magnetic_order": "none", "dimensions_of_bonding": 3, "is_polar": true, "nearest_neighbours_Å": {"Zr–Cu": 2.74, "Zr–Rh": 2.75}, "neighbours": {"Zr": "5 Cu (1 at 2.74 and 4 at 2.79 Å), 5 Rh (4 at 2.75 and 1 at 2.83 Å) and 4 Zr (2 at 3.21 and 2 at 3.52 Å)", "Rh": "5 Zr (4 at 2.75 and 1 at 2.83 Å), 5 Cu (4 at 2.75 and 1 at 2.82 Å) and 2 Rh at 3.21 Å", "Cu": "5 Zr (1 at 2.74 and 4 at 2.79 Å), 5 Rh (4 at 2.75 and 1 at 2.82 Å) and 2 Cu at 3.21 Å"}, "lowest_mixture_of_other_formulas": [{"formula": "ZrRh", "space_group": "Pnma", "share_of_atoms": 0.5, "formation_energy_eV_per_atom": -0.871, "structure_is_from": "the Materials Project"}, {"formula": "ZrRhCu4", "space_group": "F-43m", "share_of_atoms": 0.5, "formation_energy_eV_per_atom": -0.304, "structure_is_from": "Alexandria"}], "energy_above_that_mixture_meV_per_atom": 67}, "notes_on_the_results": {"notes": ["Another structure of this formula, one from Alexandria in space group Cmcm, lies 58 meV per atom below the crystal. That structure has a formation energy of −0.578 eV per atom and 16.1 Å³ per atom, and is listed with 6 atoms in its primitive cell. On its own mesh of k-points, that structure's gap is zero in r²SCAN.", "No lower state came from starting with parallel or opposed spins."]}, "run_times": {"relaxation_and_ground_state": ["The learned potential PET-MAD, first guess at the structure, which DFT may not use (3 atoms): 17 s on 4 vCPUs (AMD EPYC).", "r²SCAN single point, 12 runs: from 7 s (3 atoms, 960 k-points, light settings) to 54 s (6 atoms, 432 k-points, spin-polarised, light settings) on 4 vCPUs (Intel Xeon), summing to 4.2 min.", "r²SCAN relaxation (3 atoms, 864 k-points, 8 steps): 27 s on 4 vCPUs (Intel Xeon).", "r²SCAN relaxation (3 atoms, 4,608 k-points, 5 steps): 21 s on 16 vCPUs (Intel Xeon).", "r²SCAN single point with band energies (3 atoms, 864 k-points, bands at 656 k-points): 26 s on 4 vCPUs (Intel Xeon).", "Together these used 27 vCPU-minutes."]}}